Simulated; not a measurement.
{"formula": "YCrAl5", "space_group": "P4/mmm", "property": "magnetic ground state among collinear orders", "method": {"name": "r²SCAN", "program": "dft", "known_error": "On metals of V to Ni other than oxides and halides in our tests, it told rightly whether a magnet has a net moment or is an antiferromagnet in 82 of 96, made strong magnets' net moments 14% too large on average, and gave moments to 13 of 22 that have no magnetic order. Its competing phases and elements may have used any of our builds. Put on one zero, their energies agreed within 0.13 meV per atom in nine of ten, but about one magnetic run in fifty ended in another state."}, "notes": ["The moments are spins alone, and a site's is that within a sphere whose radius is about 0.4 of its atom's shortest bond.", "A label such as Al1 counts that element's sites, in the structure's order.", "Moments that are too large can reverse the polarisation's sign, as they do in iron.", "r²SCAN puts the magnetic metals Cr, Fe and Co too low in energy beside many of their compounds, so one that has been made can seem unstable, most of all where that element is among its competing phases.", "In our tests r²SCAN made most magnetic metals' net moments too large, a few by over half. A weak moment can be several times too large, and even a large one may not be real."], "caution": "Some of these results are doubtful; see the notes after them.", "values": {"magnetic_order": "ferromagnetic", "kind_of_order_is_decided_in_this_method": true, "net_moment_μB_per_formula_unit": 2.87, "magnetisation_T": 0.26, "site_moments_μB": {"Y": -0.04, "Cr": 2.76, "Al1": 0.04}, "spin_polarisation_at_fermi_level_percent": -26, "list_of_orders": [{"order": "parallel spins", "energy_meV_per_magnetic_atom": 0}, {"order": "spins opposed in none of the Cr–Cr pairs at 4.32 Å and all at 7.00 Å", "energy_meV_per_magnetic_atom": 9.7}, {"order": "spins opposed in 1/4 of the Cr–Cr pairs at 4.32 Å and none at 7.00 Å", "energy_meV_per_magnetic_atom": 85}, {"order": "spins opposed in half of the Cr–Cr pairs at 4.32 Å and all at 7.00 Å", "energy_meV_per_magnetic_atom": 186}, {"order": "spins opposed in all of the Cr–Cr pairs at 4.32 Å and none at 7.00 Å", "energy_meV_per_magnetic_atom": 378}]}, "structure": {"cell": {"a": 4.32, "c": 6.968}, "sites": [["Y", "1a", 0, 0, 0], ["Cr", "1b", 0, 0, 0.5], ["Al", "1c", 0.5, 0.5, 0], ["Al", "4i", 0, 0.5, 0.3017]], "relaxed_in": "r²SCAN", "starting_structure": "a calculated one from the Alexandria database"}, "ground_state": {"method": "r²SCAN", "program": "dft", "energy_above_hull_meV_per_atom": 115}, "notes_on_the_results": {"notes": ["By their coarse meshes of k-points, the list's energies can be several meV off.", "The polarisation is averaged over about 0.1 eV, and is negative since it favours the minority spin.", "This is the lowest state found from eight collinear starts. The list's distances and energies, per Cr, are from rougher runs with fewer k-points, on the structure relaxed from parallel spins. With the two compared states relaxed and with the full k-points, the best other state lies 9.4 meV per Cr higher. The list leaves out further states, from +204 up."]}}